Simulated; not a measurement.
{"fragment": "Al(CH3CH(CH2)CH3)3Cl", "formula": "AlC12H27Cl", "abbreviations": {"CH3CH(CH2)CH3": "isobutyl, C4H9"}, "face": "RhAl(110)", "about": "Part of a network of reactions for the thermal atomic layer deposition of RhAl on itself. The slab was cut from the crystal at rev-vdW-DF2's lattice (a = 2.990 Å), and is 6.4 Å thick, with its lowest 50% of atoms held and Al and Rh outermost. In rev-vdW-DF2 it had the lowest surface energy of 8 endings of 5 low-index faces that aren't polar, each in its smallest cell, at chemical potentials midway between those of the film's equilibria with its two neighbouring solids. In rev-vdW-DF2's tests of this slab with Cl, CO and an adatom, a finer k-mesh than the energies' moved an energy of adsorption by up to 0.04 eV (2.3%), a wider cell (where the site was the same) by 0.009 eV (0.5%), and more held layers by 0.06 eV (3.7%), where the percentages are of those energies' mean size.", "method": "Plane-wave PAW DFT. rev-vdW-DF2 made the structures and vibrations, from starts that learned potentials proposed, and r²SCAN+rVV10, optB88-vdW and RPBE are single points on those structures. optB88-vdW is close kin to rev-vdW-DF2, so their agreement shows little, and RPBE has no dispersion, so it binds large fragments too weakly. A star marks what is adsorbed. Each fragment is alone in its cell on a clean face, where a film that grows is crowded and rough. Energies are electronic, with no zero-point energy unless they say so. The slab is Al56Rh56, with its lowest 56 atoms held, in a cell of 1.77 nm² by 27.5 Å, with a dipole correction. Its k-mesh is 2×2 shifted for structures and 2×2 shifted for energies, which are extrapolated from a Gaussian smearing of 0.2 eV. Each energy had a search for lower electronic states. rev-vdW-DF2's also tested for a magnet, and the other methods have spin only where it found one. Free molecules and solids were relaxed in rev-vdW-DF2 too, in cells and meshes of their own, and each method has one cutoff for them and the slab. Atoms count as bonded within 1.22 times the sum of their covalent radii plus 0.1 Å, and hollows of different stacking aren't told apart. Wavenumbers are with the slab held still, so by the reduced mass the stretch of a bond to one of its atoms is too low, by up to about half where that atom is much the lighter.", "search": "The learned potential PET-MAD relaxed 64 starts, which were made by docking it at random sites. It then tried 32 changes to the lowest. Another learned potential relaxed 96 more starts. DFT relaxed 4 of the proposed structures.", "known_errors": ["Against 9 binding energies of H, O and small molecules on Ru, Rh and Ir, derived from measurements, the mean absolute error was 0.33 eV (29% of the mean size) in rev-vdW-DF2, 0.49 (43%) in r²SCAN+rVV10, 0.33 (29%) in optB88-vdW and 0.29 (25%) in RPBE. In rev-vdW-DF2, all of them were too strong. RPBE's error is mostly that of NH₃ and two alkanes, which it binds too weakly or not at all. In rev-vdW-DF2, 7 differences between them of over 0.2 eV (0.61 on average) were 25% off, and 100% had the right sign. So rev-vdW-DF2 missed our pass mark (0.2 eV and 25%, with differences under 50% off and 85% right in sign). Trends between faces are barely tested. No measured case had a halogen, a precursor or a large ligand, or was on Mo or a compound.", "In all 26 whole reactions that were checked against tabulated enthalpies (of metal halides, carbonyls and RuO₄), all four methods put the way from the gaseous precursor to the film too far uphill, by a mean 1.6 to 1.9 eV a molecule (47% to 57% of the mean size). Their spread doesn't show this error, and how it's shared among the steps is unknown.", "A random 75 early fragments were searched again, about three times as hard and from another seed. In rev-vdW-DF2 that found a state over 0.1 eV lower (3% of a mean formation energy) in 6 of them, by at most 0.8 eV. The larger ones among them had had about 50 to 65 starts on PET-MAD, where later ones have 112."], "first_starts_that_became_something_else_on_PET-MAD": {"Al(CH3CH(CH2)CH3)3* + Cl*": 17, "Al(CH3CH(CH2)CH3)2Cl* + CH3CH(CH2)CH3*": 4, "Al(CH3CH(CH2)CH3)2* + CH3CH(CH2)CH3* + Cl*": 1}, "formation_energy_eV": {"reaction": "Al(solid) + 12 CH4(g) + HCl(g) → Al(CH3CH(CH2)CH3)3Cl* + 11 H2(g)", "rev-vdW-DF2": 5.18, "r²SCAN+rVV10": 5.75, "optB88-vdW": 4.76, "RPBE": 9.39, "range": "4.63 eV, 74% of their mean size (0.99 eV without RPBE)", "signs": "agree"}, "in_rev-vdW-DF2": {"bonded": "H to 1 Rh (×2); Cl to 1 Al", "bonds_to_the_slab_Å": {"H3–Rh(s)": [1.9], "H16–Rh(s)": [1.99], "Cl41–Al(s)": [2.45]}, "own_bonds_Å": {"Al1–C2": 2.02, "C2–H3": 1.15, "C2–C5": 1.53, "C5–C7": 1.53, "C5–C11": 1.53, "Al1–C15": 2.02, "C15–H16": 1.16, "C15–C18": 1.53, "C18–C20": 1.53, "C18–C24": 1.53, "Al1–C28": 1.99, "C28–C31": 1.54, "C31–C33": 1.53, "C31–C37": 1.53, "Al1–Cl41": 2.38}, "bader_charge_e": -0.6, "bader_charges_e": {"Al1": 2.27, "C2": -0.61, "C5": 0.07, "C7": 0.01, "C11": 0.02, "C15": -0.6, "C18": 0.08, "C20": 0.02, "C24": 0.0, "C28": -0.65, "C31": 0.09, "C33": 0.03, "C37": 0.02, "Cl41": -0.83}, "work_function_eV": {"clean": 5.02, "with_it": 4.67}, "d_band_centre_of_the_bonded_atoms_when_clean_eV": -1.62, "largest_move_of_a_slab_atom_Å": 0.11, "wavenumbers_cm-1": "21 24 38 45 53 60 70 75 96 99 110 112 124 133 149 152 172 175 199 227 234 241 246 256 267 269 310 318 333 368 371 390 407 409 431 470 558 582 644 653 689 755 794 800 813 853 886 887 891 897 928 932 939 941 943 954 983 989 1007 1045 1080 1103 1145 1150 1153 1155 1159 1166 1189 1237 1258 1264 1281 1285 1300 1302 1306 1319 1345 1346 1346 1363 1365 1367 1392 1415 1418 1427 1430 1433 1440 1443 1443 1446 1450 1454 2370 2383 2568 2574 2865 2888 2899 2912 2913 2917 2922 2924 2927 2934 2937 2952 2972 2972 2979 2986 2988 2995 2996 3000 3002 3004 3009", "poses_and_their_eV_above_it_on_the_structures_mesh": [["H to 1 Rh (×2); Cl to 1 Al", 0.0], ["H to 1 Rh (×2); Cl to 1 Al", 0.08], ["H to 1 Rh; Cl to 1 Rh", 0.16]], "structure_Å": "Al1 0.00 0.00 3.65; C2 -0.83 -1.57 2.67; H3 -0.97 -0.94 1.72; H4 -0.05 -2.33 2.52; C5 -2.17 -2.22 3.05; H6 -2.58 -2.76 2.15; C7 -3.22 -1.20 3.47; H8 -3.38 -0.42 2.70; H9 -4.20 -1.69 3.64; H10 -2.93 -0.69 4.40; C11 -1.95 -3.28 4.13; H12 -1.53 -2.83 5.05; H13 -1.25 -4.06 3.79; H14 -2.90 -3.76 4.40; C15 1.86 0.31 2.91; H16 1.60 0.69 1.85; H17 2.39 -0.66 2.80; C18 2.77 1.33 3.59; H19 2.97 0.91 4.60; C20 2.11 2.70 3.77; H21 1.18 2.63 4.35; H22 1.85 3.14 2.79; H23 2.79 3.40 4.28; C24 4.14 1.49 2.94; H25 4.01 1.96 1.92; H26 4.65 0.52 2.80; H27 4.81 2.16 3.50; C28 -0.35 0.32 5.58; H29 -1.20 -0.32 5.89; H30 -0.70 1.35 5.72; C31 0.83 0.04 6.53; H32 1.65 0.75 6.29; C33 0.45 0.28 8.00; H34 0.08 1.30 8.15; H35 -0.36 -0.42 8.29; H36 1.30 0.12 8.67; C37 1.38 -1.38 6.35; H38 0.60 -2.12 6.56; H39 1.73 -1.55 5.31; H40 2.23 -1.58 7.02; Cl41 -1.14 1.74 2.49; Rh(s) -0.74 -1.29 -0.13; Rh(s) 1.72 0.46 -0.12; Al(s) -0.75 1.33 0.11"}, "run_times": ["a search for a fragment's poses with the learned potential PET-MAD (153 atoms): 748 s on 16 vCPUs (AMD EPYC).", "relaxations with a learned potential, and not DFT (153 atoms): 36 s on one shared H100.", "rev-vdW-DF2 relaxation of a slab, 5 runs (112 to 153 atoms): 67 to 2,102 s each on 16 vCPUs (AMD EPYC, Intel Xeon).", "rev-vdW-DF2 single point on a slab, with a search for lower electronic states, 3 runs (112 to 153 atoms): 45 to 938 s each on 16 vCPUs (AMD EPYC, Intel Xeon).", "r²SCAN+rVV10 single point on a slab, with a search for lower electronic states, 2 runs (112 to 153 atoms): 139 to 916 s each on 16 vCPUs (AMD EPYC, Intel Xeon).", "optB88-vdW single point on a slab, with a search for lower electronic states, 2 runs (112 to 153 atoms): 38 to 68 s each on 16 vCPUs (AMD EPYC).", "RPBE single point on a slab, with a search for lower electronic states, 2 runs (112 to 153 atoms): 48 to 54 s each on 16 vCPUs (AMD EPYC).", "rev-vdW-DF2 force constants of an adsorbate by finite differences in the DFT code, 7 runs (153 atoms): 905 to 1,892 s each on 16 vCPUs (AMD EPYC, Intel Xeon)."]}